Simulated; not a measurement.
{"formula": "Sc6IrCu5", "space_group": "Cmmm", "property": "Bader charges", "method": {"name": "r²SCAN, with Bader's analysis of the density", "program": "our DFT code", "known_error": "In our tests on over 100 crystals, our DFT code's and VASP's mean charges of an element differed by 0.01 e in the median, and by about 0.3 e at most, in perchlorates, where our DFT code's match a calculation with all the electrons."}, "notes": ["Sites are numbered by element in the order of the structure's list, and are given only where an element's atoms differ by 0.05 e or more.", "A Bader charge is not an oxidation state: in a salt it's usually smaller, and in an alloy it also counts how the atoms share the space.", "Our own script averages the atoms' charges, and gives any maximum of the density on a bond between two like atoms of a non-metal or metalloid to those atoms.", "Electrons between the atoms, as in an electride, count as an atom's unless the density has a maximum there.", "The values leave out spin–orbit coupling."], "values": {"mean_charges_e": {"Sc": 1.52, "Ir": -2.35, "Cu": -1.35}, "charges_of_unlike_sites_e": {"Cu1": -1.26, "Cu2": -1.27, "Cu3": -1.48}, "mean_basin_volumes_Å3": {"Sc": 11.2, "Ir": 28.4, "Cu": 21.5}}, "structure": {"cell": {"a": 4.578, "b": 13.769, "c": 6.438}, "sites": [["Sc", "4k", 0, 0, 0.2471], ["Sc", "8n", 0, 0.3346, 0.2488], ["Ir", "2b", 0.5, 0, 0], ["Cu", "2c", 0.5, 0, 0.5], ["Cu", "4i", 0, 0.1657, 0], ["Cu", "4j", 0, 0.1638, 0.5]], "relaxed_in": "r²SCAN", "starting_structure": "a calculated one from the Alexandria database"}, "ground_state": {"method": "r²SCAN", "program": "our DFT code", "energy_above_hull_meV_per_atom": 3, "magnetic_order": "none"}, "run_times": {"this_property": ["Our DFT code, r²SCAN single point with Bader charges (12 atoms, 432 k-points): 49 s on 4 vCPUs (AMD EPYC)."]}}